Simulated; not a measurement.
{"formula": "LiMgAsO4", "space_group": "Pnma", "property": "band gap under pressure", "method": {"name": "r²SCAN, from cells of slightly less and more volume with the shape and atoms relaxed, at 0 K", "program": "dft", "known_error": "In our tests of r²SCAN on nine mostly stiff crystals without moments, the gap's dE/d ln V was on average 1.0 eV from the measured one and its dE/dP 7 meV per GPa, though a soft crystal's error per GPa can be many times that."}, "notes": ["The remaining notes are on the crystal's structure and ground state.", "The gap in r²SCAN is typically 20 to 30% too narrow, by our tests."], "values": {"gap_slope_with_pressure_meV_per_GPa": 30.6, "gap_slope_with_log_volume_eV": -2.69, "least_direct_gap_slope_with_log_volume_eV": -2.69, "hydrostatic_bulk_modulus_GPa": 87.8}, "structure": {"cell": {"a": 10.404, "b": 5.958, "c": 4.866}, "sites": [["Li", "4a", 0, 0, 0], ["Mg", "4c", 0.2257, 0.25, 0.4921], ["As", "4c", 0.4063, 0.25, 0.9325], ["O", "4c", 0.0555, 0.25, 0.7046], ["O", "4c", 0.4026, 0.25, 0.2766], ["O", "8d", 0.1701, 0.531, 0.2773]], "relaxed_in": "r²SCAN", "starting_structure": "a calculated one from the Materials Project"}, "ground_state": {"method": "r²SCAN", "program": "dft", "energy_above_hull_meV_per_atom": 3, "band_gap_eV": 4.57, "magnetic_order": "none"}, "notes_on_the_results": {"notes": ["With 2% less and more volume (steps of 0.02 in ln V), and the shape and atoms relaxed, the pressure changes by +1.83 and −1.68 GPa, which is a bulk modulus of 87.8 GPa. Each 1% of volume changes a by 0.36%, b by 0.36% and c by 0.28%.", "The r²SCAN gap changes by +53 meV when squeezed and by −54 meV when stretched, so dE/d ln V is −2.69 eV and dE/dP is 30.6 meV per GPa.", "The gap stays direct, so the least direct gap has nearly the same slope."]}, "run_times": {"this_property": ["r²SCAN relaxation in a fixed cell, 6 runs (28 atoms, 140 k-points): from 12 s (2 steps) to 28 s (5 steps) on 16 vCPUs (AMD EPYC), summing to 1.9 min.", "r²SCAN single point with band energies, 3 runs (28 atoms, 36 k-points): from 7 s (bands at 22 k-points) to 12 s (bands at 50 k-points) on 16 vCPUs (AMD EPYC), summing to 26 s.", "Together these used 37 vCPU-minutes."]}}